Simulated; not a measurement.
{"formula": "GdRh2Si2", "space_group": "I4/mmm", "property": "optical response and colour of a metal", "method": {"name": "r²SCAN", "program": "dft", "known_error": "In our tests on 21 metals, its reflectance near 633 nm missed the measured one by 4 percentage points in the median, but by 19 to 28 in copper, TiN and AuAl₂, and in an earlier test by 38 in VN."}, "notes": ["The spectrum is that of independent particles, without local fields or spin–orbit coupling. The free electrons' damping isn't calculated, but taken as 0.1 eV. The transitions between bands are smeared by 0.1 eV, and their lifetimes, which would smooth peaks and dips, are left out.", "A reflectance is a flat surface's at normal incidence, and the colour is that of its mirror reflection in daylight. They and ε are means over polarisations. The film is free-standing and has that mean ε, and the sunlight is AM1.5G. The sphere is far smaller than the wavelength, and a value for a range is a mean over photon energy.", "These are the figures of the magnetic order that is given, and can change much with that order. The plasma energy and colour can be far off if the moments are false. r²SCAN misplaces the f levels of Gd, so the transitions from or to them are unreliable.", "The lowest plasmon is taken as the first energy at which ε₁ rises through zero with an ε₂ under 2, or under 5 if that zero is sharp. The strongest peak of energy loss can lie far higher. Over 8 eV ε₁ often grazes zero, so the plasmon can be many eV wide, and another zero could have counted. Its energy hasn't been tested against measurement.", "The remaining notes are on the crystal's structure and ground state.", "r²SCAN can choose the wrong magnetic order in a metal."], "values": {"unscreened_plasma_energy_of_free_electrons_eV": 3.26, "polarisation_of_plasmon_and_onset": "none, as they are those of the mean ε", "lowest_plasmon_eV": 17.82, "interband_onset_eV": null, "reflectance_percent": {"450 nm": 42, "550 nm": 53, "633 nm": 54, "650 nm": 56}, "permittivity_at_633_nm": {"ε1": -1.6, "ε2": 16}, "interband_ε2": {"0.5 eV": 85, "0.75 eV": 50, "1 eV": 39, "1.25 eV": 27, "1.5 eV": 21, "2 eV": 16, "3 eV": 11, "5 eV": 7.1}, "plasmonic_quality_−ε1/ε2_at_633_nm": 0.1, "colour_CIELAB": {"L*": 77, "a*": -3, "b*": 9, "C*": 10}, "sunlight_absorbed_by_an_opaque_piece_percent": 43, "daylight_through_a_10_nm_film_percent": 30, "width_of_hyperbolic_range_eV": 0.0, "absorption_of_a_small_sphere_in_water_um2_per_um3": {"400 to 700 nm": 20, "700 to 1350 nm": 5.0}, "mean_interband_ε2_from_800_to_2500_nm": 41}, "structure": {"cell": {"a": 4.049, "c": 10.022}, "sites": [["Gd", "2a", 0, 0, 0], ["Rh", "4d", 0, 0.5, 0.25], ["Si", "4e", 0, 0, 0.3765]], "relaxed_in": "r²SCAN", "starting_structure": "a calculated one from the Materials Project"}, "ground_state": {"method": "r²SCAN", "program": "dft", "energy_above_hull_meV_per_atom": 0, "magnetic_order": "antiferromagnetic"}, "notes_on_the_results": {"notes": ["The mean ε₁ first rises through zero at 0.35 eV, but with an ε₂ of 77 that is too damped to count as a plasmon. The lowest zero that is sharp, or has little loss, is the plasmon at 17.82 eV.", "Up to 8 eV, the mean ε₂ of the transitions between bands has a local peak of 84 at 0.5 eV. It is already over 1 at 0.3 eV, the lowest energy that is looked at, so no onset is given. A clear window, in which it stays under 1 just above the plasmon, is looked for only where the plasmon lies under 5 eV.", "At 633 nm, by axis, ε is 0.34 + 19i across c and −5.5 + 11i along c. Depending on the polarisation, it reflects 52% across c and 56% along c, a contrast of 4 points.", "The absorption of a small sphere of it in water has no strong, clear peak between 0.5 and 5 eV, but rises to 53 μm² per μm³ by 5 eV. The sphere's plasmon needs ε₁ near −3.5 and a small ε₂.", "From 0.69 eV to 2.27 eV, ε₁ is negative for one polarisation and positive for another, and that is the widest of several such stretches. But to count as hyperbolic it has to be larger in size than ε₂ in both, and no such range is 0.05 eV wide. Within that stretch it comes nearest at 0.92 eV, where ε is 8.2 + 33i across c and −40 + 67i along c."]}, "run_times": {"this_property": ["r²SCAN single point with independent-particle optics (10 atoms, 576 k-points, 94 empty bands, spin-polarised): 20 min on 16 vCPUs (Intel Xeon)."]}}